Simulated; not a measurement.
{"formula": "BaIr2Al9", "space_group": "P6/mmm", "property": "relaxed structure and formation energy", "method": {"name": "r²SCAN", "program": "dft", "known_error": "On alloys and other crystals with few anions or none in our tests, it missed measured formation enthalpies by 0.05 eV per atom and volumes by 1.5% on average. Its competing phases and elements may have used one too. Put on one zero, their energies agreed within 0.13 meV per atom in nine of ten, but about one magnetic run in fifty ended in another state."}, "notes": ["A learned potential took the relaxation's first steps, and DFT finished it. No distortion of lower symmetry was looked for, except any that an order of spins or orbitals brings, so the crystal may be unstable against one.", "The values with spin–orbit coupling rest on a further run, with no atom moved. All the others leave it out.", "The hull is built from a list of measured and predicted phases of these elements, in the same method. Most of those were relaxed by a learned potential and then loosely by DFT, which in a few left the potential's cell as it was.", "In our tests the cohesive energies of 22 transition metals missed by 0.4 eV per atom on average, and a compound carries its elements' errors in proportion.", "The states at the Fermi level are averaged over about 0.1 eV.", "A label such as Al1 counts that element's sites, in the structure's order.", "The formation energy is relative to bcc Ba, fcc Ir and fcc Al.", "Our list of phases has no other structure of this formula, so none was compared."], "values": {"formation_energy_eV_per_atom": -0.625, "energy_above_hull_meV_per_atom": 0, "cohesive_energy_eV_per_atom": 4.68, "band_gap_eV": 0.0, "states_at_fermi_level_per_eV_per_atom": 0.13, "unenhanced_sommerfeld_coefficient_mJ_per_K2_per_mol_of_atoms": 0.29, "density_g_per_cm3": 5.45, "volume_Å3_per_atom": 19.43, "magnetic_order": "none", "formation_energy_with_spin_orbit_eV_per_atom": -0.62, "band_gap_with_spin_orbit_eV": 0.0, "states_at_fermi_level_with_spin_orbit_per_eV_per_atom": 0.12, "dimensions_of_bonding": 3, "is_polar": false, "nearest_neighbours_Å": {"Ir–Al": 2.35, "Ba–Al": 3.63}, "neighbours": {"Ba": "18 Al (12 at 3.63 and 6 at 4.07 Å) and 2 Ba at 4.07 Å", "Ir": "9 Al (3 at 2.35 and 6 at 2.64 Å)", "Al1": "2 Ir at 2.35 Å (180° apart), 8 Al at 2.92 Å and 2 Ba at 4.07 Å [6 more Al at 4.07 Å]", "Al2": "2 Ir at 2.64 Å (101° apart), 8 Al (6 at 2.92 and 2 at 3.01 Å) and 2 Ba at 3.63 Å"}, "lowest_mixture_of_other_formulas": [{"formula": "Ir8Al21", "space_group": "I4_1/a", "share_of_atoms": 0.604, "formation_energy_eV_per_atom": -0.795, "structure_is_by_analogy": true}, {"formula": "BaAl4", "space_group": "I4/mmm", "share_of_atoms": 0.367, "formation_energy_eV_per_atom": -0.28, "structure_is_from": "the Materials Project"}, {"formula": "Ba21Al40", "space_group": "P31m", "share_of_atoms": 0.029, "formation_energy_eV_per_atom": -0.298, "structure_is_from": "the Materials Project"}], "energy_above_that_mixture_meV_per_atom": -33}, "structure": {"cell": {"a": 8.137, "c": 4.065}, "sites": [["Ba", "1a", 0, 0, 0], ["Ir", "2c", "1/3", "2/3", 0], ["Al", "3f", 0.5, 0, 0], ["Al", "6m", 0.2136, 0.4272, 0.5]], "relaxed_in": "r²SCAN", "before_relaxation": {"source": "a calculated one from the Open Quantum Materials Database", "space_group": "P6/mmm", "cell": {"a": 8.196, "c": 4.065}, "sites": [["Ba", "1a", 0, 0, 0], ["Ir", "2c", "1/3", "2/3", 0], ["Al", "3f", 0.5, 0, 0], ["Al", "6m", 0.2119, 0.4238, 0.5]]}}, "notes_on_the_results": {"notes": ["The relaxed crystal is itself among the listed phases, one built by analogy with a form of BaIr₂In₉.", "No moments survive from a start with parallel spins."]}, "run_times": {"relaxation_and_ground_state": ["The learned potential PET-MAD, first guess at the structure, which DFT may not use (12 atoms): 19 s on 4 vCPUs (AMD EPYC).", "r²SCAN single point, 4 runs (12 atoms): from 10 s (225 k-points, light settings) to 19 s (225 k-points, spin-polarised, light settings) on 4 vCPUs (AMD EPYC), summing to 57 s.", "r²SCAN relaxation (12 atoms, 225 k-points, 5 steps): 8 s on 16 vCPUs (AMD EPYC).", "r²SCAN single point with band energies (12 atoms, 250 k-points, bands at 98 k-points): 8 s on 16 vCPUs (AMD EPYC).", "r²SCAN single point with density of states (12 atoms, 112 k-points, 896-point k-mesh for the density of states): 18 s on 4 vCPUs (AMD EPYC).", "r²SCAN+SOC single point with density of states (12 atoms, 112 k-points, 896-point k-mesh for the density of states): 18 s on 16 vCPUs (AMD EPYC).", "Together these used 15 vCPU-minutes."]}}